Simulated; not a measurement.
{"formula": "CaBi3O(PO4)3", "space_group": "P2_1/m", "property": "electric field gradients and quadrupole couplings", "method": {"name": "r²SCAN", "program": "dft", "known_error": "In our tests on 74 crystals, 83 quadrupole couplings of various elements lay typically 10% from the measured ones, and within 25% four times in five, though small ones can be far off."}, "notes": ["The gradients are for atoms at rest. Vzz is the tensor's principal value of largest size. A coupling is the size of eQVzz/h, for the isotope's tabulated quadrupole moment Q (Stone, IAEA, INDC(NDS)-0833, 2021, and for Bi arXiv:2503.19488). A site's number counts its element's sites in the structure's order. The gradients are calculated with harder PAW data than usual, which can change the gradients at elements other than Bi by about a tenth.", "Spin–orbit coupling is left out, which can move the gradients at and beside Bi. In our tests it moved some heavy elements' by next to nothing, and Bi's in Bi₂Se₃ by over half.", "The remaining notes are on the crystal's structure and ground state.", "With spin–orbit coupling a gap in r²SCAN is usually too narrow, so it needn't be nearer the real one than the gap without."], "caution": "Some of these results are doubtful; see the notes after them.", "structure": {"cell": {"a": 7.224, "b": 7.052, "c": 11.51, "beta": 97.96}, "sites": [["Ca", "2e", 0.3588, 0.25, 0.8182], ["Bi", "2a", 0, 0, 0], ["Bi", "2e", 0.2754, 0.25, 0.2556], ["Bi", "2e", 0.7582, 0.25, 0.4382], ["P", "2e", 0.266, 0.25, 0.5388], ["P", "2e", 0.6563, 0.25, 0.1137], ["P", "2e", 0.777, 0.25, 0.753], ["O", "2e", 0.0882, 0.25, 0.4465], ["O", "2e", 0.1678, 0.25, 0.0771], ["O", "2e", 0.4367, 0.25, 0.4693], ["O", "2e", 0.5242, 0.25, 0.0015], ["O", "2e", 0.5628, 0.25, 0.2295], ["O", "2e", 0.8415, 0.25, 0.6316], ["O", "2e", 0.9555, 0.25, 0.8482], ["O", "4f", 0.221, 0.5682, 0.8731], ["O", "4f", 0.2724, 0.0751, 0.6193], ["O", "4f", 0.3414, 0.5751, 0.2272]], "relaxed_in": "r²SCAN", "starting_structure": "a calculated one from the Alexandria database"}, "values": {"sites": {"Ca": {"Vzz_1e21_V_per_m2": -2.75, "asymmetry": 0.87, "isotope": "43Ca", "quadrupole_coupling_size_MHz": 2.72, "highest_NQR_line_MHz": 0.535}, "Bi1": {"Vzz_1e21_V_per_m2": -44.7, "asymmetry": 0.95, "Vzz_axis": "towards a neighbouring O", "isotope": "209Bi", "quadrupole_coupling_size_MHz": 456, "highest_NQR_line_MHz": 70.1}, "Bi2": {"Vzz_1e21_V_per_m2": -46.8, "asymmetry": 0.84, "Vzz_axis": "at 26° to its shortest bond (to O)", "isotope": "209Bi", "quadrupole_coupling_size_MHz": 477, "highest_NQR_line_MHz": 74.8}, "Bi3": {"Vzz_1e21_V_per_m2": 11.9, "asymmetry": 0.69, "Vzz_axis": "towards a neighbouring O", "isotope": "209Bi", "quadrupole_coupling_size_MHz": 121, "highest_NQR_line_MHz": 19.4}, "P1": {"Vzz_1e21_V_per_m2": 1.08, "asymmetry": 0.53}, "P2": {"Vzz_1e21_V_per_m2": -3.38, "asymmetry": 0.93}, "P3": {"Vzz_1e21_V_per_m2": 1.53, "asymmetry": 0.32}, "O1": {"Vzz_1e21_V_per_m2": 9.32, "asymmetry": 0.18, "isotope": "17O", "quadrupole_coupling_size_MHz": 5.77, "highest_NQR_line_MHz": 1.72}, "O2": {"Vzz_1e21_V_per_m2": -4.93, "asymmetry": 0.7, "isotope": "17O", "quadrupole_coupling_size_MHz": 3.05, "highest_NQR_line_MHz": 0.848}, "O3": {"Vzz_1e21_V_per_m2": 9.94, "asymmetry": 0.26, "isotope": "17O", "quadrupole_coupling_size_MHz": 6.16, "highest_NQR_line_MHz": 1.82}, "O4": {"Vzz_1e21_V_per_m2": 8.55, "asymmetry": 0.26, "isotope": "17O", "quadrupole_coupling_size_MHz": 5.29, "highest_NQR_line_MHz": 1.57}, "O5": {"Vzz_1e21_V_per_m2": 9.85, "asymmetry": 0.94, "isotope": "17O", "quadrupole_coupling_size_MHz": 6.1, "highest_NQR_line_MHz": 1.63}, "O6": {"Vzz_1e21_V_per_m2": 10.3, "asymmetry": 0.05, "isotope": "17O", "quadrupole_coupling_size_MHz": 6.39, "highest_NQR_line_MHz": 1.92}, "O7": {"Vzz_1e21_V_per_m2": 7.89, "asymmetry": 0.14, "isotope": "17O", "quadrupole_coupling_size_MHz": 4.88, "highest_NQR_line_MHz": 1.46}, "O8": {"Vzz_1e21_V_per_m2": 7.96, "asymmetry": 0.6, "isotope": "17O", "quadrupole_coupling_size_MHz": 4.93, "highest_NQR_line_MHz": 1.39}, "O9": {"Vzz_1e21_V_per_m2": 8.09, "asymmetry": 0.68, "isotope": "17O", "quadrupole_coupling_size_MHz": 5.01, "highest_NQR_line_MHz": 1.4}, "O10": {"Vzz_1e21_V_per_m2": 8.04, "asymmetry": 0.64, "isotope": "17O", "quadrupole_coupling_size_MHz": 4.98, "highest_NQR_line_MHz": 1.4}}}, "ground_state": {"method": "r²SCAN", "program": "dft", "energy_above_hull_meV_per_atom": 95, "magnetic_order": "none"}, "notes_on_the_results": {"notes": ["By Löwdin's projections, Bi1's p orbital along the axis of Vzz holds 0.55 electrons, and the two across it 0.47 each on average; Bi2's p orbital along the axis of Vzz holds 0.58 electrons, and the two across it 0.48 each on average; Bi3's p orbital along the axis of Vzz holds 0.44 electrons, and the two across it 0.46 each on average. These counts move charge from anions to cations, so they compare only between sites with like neighbours, and to about 0.03 electron. In our tests an imbalance of under 0.2 electron followed the gradient poorly.", "Where the asymmetry is near 1, Vzz's sign and axis say little.", "The remaining notes are on the crystal's structure and ground state.", "The ground state's band edges weren't searched for again with spin–orbit coupling, so its gap with that may be too wide.", "Without spin–orbit coupling, a wide gap in r²SCAN of an oxide of Bi is typically within about 10% of the measured edge of absorption."]}, "run_times": {"this_property": ["r²SCAN single point with electric field gradients (40 atoms, 80 k-points, 800 eV cutoff): 62 s on 16 vCPUs (AMD EPYC).", "r²SCAN single point (40 atoms, 80 k-points): 28 s on 16 vCPUs (AMD EPYC).", "Together these used 24 vCPU-minutes."]}}